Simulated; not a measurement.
{"formula": "RbTiIO6", "space_group": "P312", "property": "refractive index and optical absorption", "method": {"name": "r²SCAN by independent particles, moved to HSE06's gap, without excitons, local fields, phonons or spin–orbit coupling", "program": "dft", "known_error": "In our tests on 54 crystals with direct gaps over 1.2 eV, it missed the refractive index measured below the gap by 3% on average, while Abbe numbers were about a quarter too high, and absorption near the edge was often only half the measured."}, "notes": ["If p, d or f levels of I form a band edge, spin–orbit coupling mixes them, which can brighten a weak or forbidden transition, though not one that parity forbids, and can shrink the spread between polarisations.", "The onsets share the error of HSE06's gap. In our tests on 25 oxides of early transition metals to which it gave 2 to 4 eV, HSE06 missed the measured gap, mostly an edge of absorption, by 0.4 eV on average, and was usually too wide.", "The remaining notes are on the crystal's structure and ground state.", "The gap in r²SCAN is typically 20 to 30% too narrow, by our tests."], "structure": {"cell": {"a": 5.178, "c": 6.319}, "sites": [["Rb", "1a", 0, 0, 0], ["Ti", "1d", "1/3", "2/3", 0.5], ["I", "1f", "2/3", "1/3", 0.5], ["O", "6l", 0.3944, 0.0123, 0.6699]], "relaxed_in": "r²SCAN", "starting_structure": "a calculated one, made by putting other elements into a structure from the Materials Project or the Crystallography Open Database and relaxing it with the learned potential PET-OMat"}, "values": {"refractive_index_at_long_wavelengths": 1.83, "electronic_permittivity": 3.33, "refractive_index_at_589_nm": 1.87, "refractive_index_at_589_nm_by_polarisation": {"across c": 1.91, "along c": 1.77}, "birefringence_at_long_wavelengths": 0.129, "birefringence_at_589_nm": 0.147, "abbe_number": 27, "onset_of_direct_absorption_at_1_per_μm_eV": 4.48, "onset_above_band_gap_eV": 0.72, "onset_of_direct_absorption_at_10_per_μm_eV": 4.82, "direct_absorption_at_589_nm_per_μm": 0, "efficiency_of_an_ideal_solar_cell_0.5_μm_thick_by_direct_absorption_percent": 0.0}, "ground_state": {"method": "r²SCAN", "program": "dft", "energy_above_hull_meV_per_atom": 22, "magnetic_order": "none"}, "notes_on_the_results": {"notes": ["Every transition is moved up by 1.20 eV, which makes the least direct gap 3.87 eV, as in HSE06. The band gap in HSE06 is 3.76 eV, and without phonons nothing is absorbed between the two.", "The transition across r²SCAN's least direct gap, at Γ, is weak: its Kane energy 2|p|²/m is 0.04 eV, as a mean over polarisations (0.00 across c and 0.11 along c). The first transition at that point whose mean Kane energy is 1 eV or more lies 1.10 eV higher.", "Direct absorption that is under 1 per μm, but can still matter in a thick piece, begins at the least direct gap of 3.87 eV.", "Some polarisation reaches 1 per μm at 4.43 eV, and at 4.57 eV all of them do, a spread of 0.14 eV. By axis, it is first reached at 4.43 eV across c and 4.57 eV along c.", "Up to 11 eV, the mean ε₂, smoothed by 0.1 eV, has 5 peaks, of which the lowest in energy and the most prominent are 2.6 at 5.1 eV, 2.9 at 6.5 eV, 4.6 at 8.1 eV and 4.7 at 9.9 eV."]}, "run_times": {"this_property": ["HSE06 single point with band energies (9 atoms, 81 k-points, bands at 3 k-points): 18 s on 16 vCPUs (Intel Xeon).", "r²SCAN single point with independent-particle optics (9 atoms, 150 k-points, 75-point k-mesh for the optics, 73 bands, k·p interpolation between the k-points): 34 s on 4 vCPUs (Intel Xeon).", "r²SCAN single point with independent-particle optics (9 atoms, 150 k-points, 1 k-point for the optics, 21 empty bands): 20 s on 4 vCPUs (Intel Xeon).", "Together these used 8.4 vCPU-minutes."]}}